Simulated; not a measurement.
{"formula": "ZrAl5", "space_group": "Cmmm", "property": "electric field gradients and quadrupole couplings", "method": {"name": "r²SCAN", "program": "dft", "known_error": "In our tests on 74 crystals, 83 quadrupole couplings of various elements lay typically 10% from the measured ones, and within 25% four times in five, though small ones can be far off."}, "notes": ["The gradients are for atoms at rest. Vzz is the tensor's principal value of largest size. A coupling is the size of eQVzz/h, for the isotope's tabulated quadrupole moment Q (Stone, IAEA, INDC(NDS)-0833, 2021). A site's number counts its element's sites in the structure's order."], "caution": "Some of these results are doubtful; see the notes after them.", "values": {"sites": {"Zr": {"Vzz_1e21_V_per_m2": -0.54, "asymmetry": 0.22, "isotope": "91Zr", "quadrupole_coupling_size_MHz": 2.3, "highest_NQR_line_MHz": 0.683}, "Al1": {"Vzz_1e21_V_per_m2": 2.88, "asymmetry": 0.19, "Vzz_axis": "along b", "isotope": "27Al", "quadrupole_coupling_size_MHz": 10.2, "highest_NQR_line_MHz": 3.04}, "Al2": {"Vzz_1e21_V_per_m2": -0.7, "asymmetry": 0.51, "Vzz_axis": "along a", "isotope": "27Al", "quadrupole_coupling_size_MHz": 2.46, "highest_NQR_line_MHz": 0.706}, "Al3": {"Vzz_1e21_V_per_m2": 1.05, "asymmetry": 1.0, "isotope": "27Al", "quadrupole_coupling_size_MHz": 3.74, "highest_NQR_line_MHz": 0.989}}}, "structure": {"cell": {"a": 4.064, "b": 12.653, "c": 3.937}, "sites": [["Zr", "2a", 0, 0, 0], ["Al", "2c", 0.5, 0, 0.5], ["Al", "4i", 0, 0.3329, 0], ["Al", "4j", 0, 0.1724, 0.5]], "relaxed_in": "r²SCAN", "starting_structure": "a calculated one from the Alexandria database"}, "ground_state": {"method": "r²SCAN", "program": "dft", "energy_above_hull_meV_per_atom": 87, "magnetic_order": "none"}, "notes_on_the_results": {"notes": ["By Löwdin's projections, Al1's p orbital along the axis of Vzz holds 0.61 electrons, and the two across it 0.76 each on average; Al2's p orbital along the axis of Vzz holds 0.72 electrons, and the two across it 0.67 each on average; Al3's p orbital along the axis of Vzz holds 0.68 electrons, and the two across it 0.74 each on average. These counts move charge from anions to cations, so they compare only between sites with like neighbours, and to about 0.03 electron. In our tests an imbalance of under 0.2 electron followed the gradient poorly.", "At Zr, a coarser mesh of k-points may change the gradient by up to a quarter, or by 0.04 × 10²¹ V/m² where it is small.", "Where the asymmetry is near 1, Vzz's sign and axis say little."]}, "run_times": {"this_property": ["r²SCAN single point with electric field gradients (6 atoms, 3,822 k-points): 11 s on 16 vCPUs (Intel Xeon).", "r²SCAN single point with electric field gradients (6 atoms, 1,920 k-points): 20 s on 4 vCPUs (Intel Xeon).", "r²SCAN single point (6 atoms, 864 k-points): 15 s on 4 vCPUs (Intel Xeon).", "Together these used 5.3 vCPU-minutes."]}}